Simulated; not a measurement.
{"formula": "La3Ir4Al7", "space_group": "C2/m", "property": "relaxed structure and formation energy", "method": {"name": "r²SCAN", "program": "dft", "known_error": "On alloys and other crystals with few anions or none in our tests, it missed measured formation enthalpies by 0.05 eV per atom and volumes by 1.5% on average. Its competing phases and elements may have used any of our builds. Put on one zero, their energies agreed within 0.13 meV per atom in nine of ten, but about one magnetic run in fifty ended in another state."}, "notes": ["A learned potential took the relaxation's first steps, and DFT finished it. No distortion of lower symmetry was looked for, except any that an order of spins or orbitals brings, so the crystal may be unstable against one.", "The values with spin–orbit coupling rest on a further run, with no atom moved. All the others leave it out.", "The hull is built from a list of measured and predicted phases of these elements, in the same method. Most of those were relaxed by a learned potential and then loosely by DFT, which in a few left the potential's cell as it was.", "In our tests the cohesive energies of 22 transition metals missed by 0.4 eV per atom on average, and a compound carries its elements' errors in proportion.", "The states at the Fermi level are averaged over about 0.1 eV.", "A label such as La1 counts that element's sites, in the structure's order.", "The formation energy is relative to double hcp La, fcc Ir and fcc Al.", "Our list of phases has no other structure of this formula, so none was compared."], "structure": {"cell": {"a": 15.789, "b": 4.29, "c": 9.718, "beta": 125.15}, "sites": [["La", "2a", 0, 0, 0], ["La", "4i", 0.3067, 0, 0.2981], ["Ir", "4i", 0.1098, 0, 0.8324], ["Ir", "4i", 0.3385, 0, 0.7143], ["Al", "2c", 0, 0, 0.5], ["Al", "4i", 0.1594, 0, 0.424], ["Al", "4i", 0.3172, 0, 0.9808], ["Al", "4i", 0.494, 0, 0.7078]], "relaxed_in": "r²SCAN", "before_relaxation": {"source": "a calculated one from the Alexandria database", "space_group": "C2/m", "cell": {"a": 15.865, "b": 4.305, "c": 9.688, "beta": 124.8}, "sites": [["La", "2a", 0, 0, 0], ["La", "4i", 0.3073, 0, 0.2991], ["Ir", "4i", 0.1108, 0, 0.8339], ["Ir", "4i", 0.3391, 0, 0.7161], ["Al", "2c", 0, 0, 0.5], ["Al", "4i", 0.1594, 0, 0.4248], ["Al", "4i", 0.3175, 0, 0.9786], ["Al", "4i", 0.4945, 0, 0.7082]]}}, "values": {"formation_energy_eV_per_atom": -0.823, "energy_above_hull_meV_per_atom": 79, "cohesive_energy_eV_per_atom": 5.5, "band_gap_eV": 0.0, "states_at_fermi_level_per_eV_per_atom": 0.49, "unenhanced_sommerfeld_coefficient_mJ_per_K2_per_mol_of_atoms": 1.16, "density_g_per_cm3": 8.48, "volume_Å3_per_atom": 19.22, "magnetic_order": "none", "formation_energy_with_spin_orbit_eV_per_atom": -0.814, "band_gap_with_spin_orbit_eV": 0.0, "states_at_fermi_level_with_spin_orbit_per_eV_per_atom": 0.51, "dimensions_of_bonding": 3, "is_polar": false, "nearest_neighbours_Å": {"Ir–Al": 2.49, "La–Ir": 2.99}, "neighbours": {"La1": "6 Ir (2 at 2.99 and 4 at 3.27 Å), 10 Al (2 at 3.37, 4 at 3.51 and 4 at 3.52 Å) and 2 La at 3.96 Å", "La2": "4 Ir (2 at 3.09 and 2 at 3.14 Å), 10 Al at 3.11 to 3.32 Å and 1 La at 3.96 Å [2 more Ir at 3.73 to 3.78 Å]", "Ir1": "6 Al at 2.61 to 2.71 Å and 3 La (1 at 2.99 and 2 at 3.14 Å)", "Ir2": "5 Al at 2.49 to 2.80 Å and 4 La (2 at 3.09 and 2 at 3.27 Å)", "Al1": "2 Ir at 2.64 Å (180° apart), 6 Al (4 at 2.98 and 2 at 3.00 Å) and 4 La at 3.30 Å", "Al2 and Al4": "3 Ir at 2.49 to 2.62 Å, 5 Al at 2.77 to 3.18 Å and 4 La at 3.18 to 3.52 Å", "Al3": "4 Ir (2 at 2.61, 1 at 2.71 and 1 at 2.80 Å), 3 Al (1 at 2.77 and 2 at 3.19 Å) and 5 La (2 at 3.11, 1 at 3.18 and 2 at 3.51 Å)"}, "lowest_mixture_of_other_formulas": [{"formula": "La2Ir3Al9", "space_group": "Cmcm", "share_of_atoms": 0.5, "formation_energy_eV_per_atom": -0.887, "structure_is_from": "the Materials Project"}, {"formula": "LaIrAl", "space_group": "Pnma", "share_of_atoms": 0.321, "formation_energy_eV_per_atom": -0.888, "structure_is_by_analogy": true}, {"formula": "LaIr2Al2", "space_group": "P4/nmm", "share_of_atoms": 0.179, "formation_energy_eV_per_atom": -0.966, "structure_is_from": "OQMD"}], "energy_above_that_mixture_meV_per_atom": 79}, "notes_on_the_results": {"notes": ["No lower state came from starting with parallel or opposed spins."]}, "run_times": {"relaxation_and_ground_state": ["The learned potential PET-MAD, first guess at the structure, which DFT may not use (14 atoms): 18 s on 4 vCPUs (AMD EPYC).", "r²SCAN single point, 3 runs (14 atoms): from 15 s (144 k-points, light settings) to 17 s (135 k-points, light settings) on 4 vCPUs (AMD EPYC), summing to 48 s.", "r²SCAN single point, 10 runs: from 5 s (14 atoms, 135 k-points, spin-polarised, light settings) to 20 s (28 atoms, 72 k-points, spin-polarised, light settings) on 16 vCPUs (AMD EPYC), summing to 1.8 min.", "r²SCAN relaxation (14 atoms, 135 k-points, 7 steps): 15 s on 16 vCPUs (AMD EPYC).", "r²SCAN single point with band energies (14 atoms, 160 k-points, bands at 241 k-points): 18 s on 16 vCPUs (AMD EPYC).", "r²SCAN single point with density of states (14 atoms, 81 k-points, 648-point k-mesh for the density of states): 12 s on 16 vCPUs (AMD EPYC).", "r²SCAN+SOC single point with density of states (14 atoms, 81 k-points, 648-point k-mesh for the density of states): 58 s on 16 vCPUs (AMD EPYC).", "Together these used 61 vCPU-minutes."]}}